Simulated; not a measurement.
{"formula": "SrCa4Ir", "space_group": "Immm", "property": "orbital make-up of the electronic states", "method": {"name": "r²SCAN, with Löwdin's projections of the states", "program": "our DFT code", "known_error": "In our tests on 61 crystals, our DFT code and VASP agreed within 0.05 eV on a centre and 1 point on a share nine times in ten, but another choice of orbitals often changes a share by 10 to 60% of itself, and typically moves a centre by 0.1 eV, or by 0.3 for an early metal's d and 0.7 for a metal's p."}, "notes": ["Our DFT code projects the states on free atoms' orbitals, made orthogonal by Löwdin's method, and our own script averages over energy, so counts and shares are approximate.", "A shell's centre is the mean energy of the middle 80% of its filled states, over all its element's atoms, and its marks are the means around their 10% and 90% points. Its count includes its share of the bonds, so a formally empty shell has one too.", "Energies are from the Fermi level, and states are counted down to −12 eV. A shell may have gaps between its marks, so its centre is a mean and needn't be a level. Weight in a distant band can pull a mark far out, and the centre too.", "Densities of states are of both spins, and are converged to about 5%, except beside narrow peaks and in dips. Those at the Fermi level are averaged over about 0.1 eV, so beside a steep edge they take in its tail.", "The rest of the states lies in shells that aren't named, such as most elements' outer s, or in no orbital, as between the atoms. Most metals' empty p shells aren't projected on, so their neighbours' counts and shares take in part of that weight.", "The empty d shells of Sr and Ca are projected on for the shares, and not for the counts.", "The d shells of Sr and Ca are wide enough to take in part of the neighbours' states, so their weight at the Fermi level can be too high.", "These states are calculated without spin–orbit coupling, which would split Ir 5d."], "values": {"filled_shells": {"Ir 5d": {"electrons_per_atom": 8.7, "centre_eV": -2.18, "lower_mark_eV": -3.0, "upper_mark_eV": -1.0}}, "states_at_the_fermi_level_per_eV_per_atom": 0.77, "mean_states_per_eV_per_atom_in_ranges_from_the_fermi_level": {"−1.5 to 0 eV": 0.75, "−0.3 to 0 eV": 0.69, "0 to 0.3 eV": 0.9, "0 to 1.5 eV": 1.19}, "shares_at_the_fermi_level_percent": {"Ca 3d": 39, "Sr 4d": 24, "Ir 5d": 6, "the rest": 31}, "states_at_the_fermi_level_per_eV_per_atom_of_its_element": {"Sr 4d": 1.11, "Ca 3d": 0.45, "Ir 5d": 0.3}}, "structure": {"cell": {"a": 6.338, "b": 7.962, "c": 18.245}, "sites": [["Sr", "4i", 0, 0, 0.2074], ["Ca", "4g", 0, 0.2184, 0], ["Ca", "4j", 0.5, 0, 0.3608], ["Ca", "8l", 0, 0.2413, 0.4023], ["Ir", "4f", 0.2829, 0.5, 0]], "relaxed_in": "r²SCAN", "starting_structure": "a calculated one from the Alexandria database"}, "ground_state": {"method": "r²SCAN", "program": "our DFT code", "energy_above_hull_meV_per_atom": 48, "magnetic_order": "none"}, "notes_on_the_results": {"notes": ["Within 1.5 eV of the Fermi level the density of states, per eV and atom and averaged over about 0.1 eV, is highest (1.66) at +1.35 eV. Within 1.5 eV of the Fermi level it is lowest (0.64) at −0.25 eV."]}, "run_times": {"this_property": ["Our DFT code, r²SCAN single point with density of states, 2 runs (12 atoms, 6×6×6 k-mesh, 11×11×11 k-mesh for the density of states): 58 to 59 s each on 16 vCPUs (AMD EPYC).", "Of these, the runs added for the analysis of the shells (methods run: r²SCAN) used 15 vCPU-minutes.", "Of these, the runs added for the analysis of the Fermi level (methods run: r²SCAN) used 16 vCPU-minutes.", "A calculation may also rest on runs that weren't added for it."]}}